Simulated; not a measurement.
{"formula": "V4Fe", "space_group": "C2/m", "property": "Bader charges", "method": {"name": "r²SCAN, with Bader's analysis of the density", "program": "our DFT code", "known_error": "In our tests on over 100 crystals, our DFT code's and VASP's mean charges of an element differed by 0.01 e in the median, and by about 0.3 e at most, in perchlorates, where our DFT code's match a calculation with all the electrons."}, "notes": ["Sites are numbered by element in the order of the structure's list, and are given only where an element's atoms differ by 0.05 e or more.", "A Bader charge is not an oxidation state: in a salt it's usually smaller, and in an alloy it also counts how the atoms share the space.", "Our own script averages the atoms' charges, and gives any maximum of the density on a bond between two like atoms of a non-metal or metalloid to those atoms.", "Electrons between the atoms, as in an electride, count as an atom's unless the density has a maximum there.", "The remaining notes are on the crystal's structure and ground state.", "r²SCAN puts the magnetic metals Cr, Fe and Co too low in energy beside many of their compounds, so one that has been made can seem unstable, most of all where that element is among its competing phases.", "r²SCAN can give a metal moments that are too large, or that the real one lacks, and can choose the wrong order."], "caution": "The crystal's structure or ground state is in some doubt; see the notes after the results.", "values": {"mean_charges_e": {"V": 0.24, "Fe": -0.96}, "charges_of_unlike_sites_e": {"V1": 0.18, "V2": 0.3}, "mean_basin_volumes_Å3": {"V": 12.1, "Fe": 15.0}}, "structure": {"cell": {"a": 12.001, "b": 4.126, "c": 2.586, "beta": 98.04}, "sites": [["V", "4i", 0.2005, 0, 0.8061], ["V", "4i", 0.4022, 0, 0.6023], ["Fe", "2a", 0, 0, 0]], "relaxed_in": "r²SCAN", "starting_structure": "a calculated one from the Alexandria database"}, "ground_state": {"method": "r²SCAN", "program": "our DFT code", "energy_above_hull_meV_per_atom": 41, "magnetic_order": "ferrimagnetic", "kind_of_order_is_decided_in_this_method": false}, "notes_on_the_results": {"notes": ["The remaining notes are on the crystal's structure and ground state.", "The magnetic order is undecided, since the lowest states are too close to rank with confidence."]}, "run_times": {"this_property": ["Our DFT code, r²SCAN single point with Bader charges (5 atoms, 1,440 k-points, spin-polarised): 39 s on 16 vCPUs (AMD EPYC)."]}}